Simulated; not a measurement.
{"formula": "Gd4Al4O11", "space_group": "Pm", "property": "Bader charges", "method": {"name": "r²SCAN, with Bader's analysis of the density", "program": "our DFT code", "known_error": "In our tests on over 100 crystals, our DFT code's and VASP's mean charges of an element differed by 0.01 e in the median, and by about 0.3 e at most, in perchlorates, where our DFT code's match a calculation with all the electrons."}, "notes": ["Sites are numbered by element in the order of the structure's list, and are given only where an element's atoms differ by 0.05 e or more.", "A Bader charge is not an oxidation state: in a salt it's usually smaller, and in an alloy it also counts how the atoms share the space.", "Our own script averages the atoms' charges, and gives any maximum of the density on a bond between two like atoms of a non-metal or metalloid to those atoms.", "The remaining notes are on the crystal's structure and ground state.", "The gap in r²SCAN is typically 20 to 30% too narrow, by our tests.", "r²SCAN can choose the wrong magnetic order, or give one to a crystal that really has none."], "values": {"mean_charges_e": {"Gd": 2.06, "Al": 2.33, "O": -1.6}, "charges_of_unlike_sites_e": {"Gd1": 2.16, "Gd2": 2.15, "Gd3": 1.97, "Gd4": 1.98, "Al1": 2.59, "Al2": 2.07}, "mean_basin_volumes_Å3": {"Gd": 14.1, "Al": 4.9, "O": 11.8}}, "structure": {"cell": {"a": 5.243, "b": 7.415, "c": 5.298, "beta": 90.17}, "sites": [["Gd", "1a", 0, 0, 0], ["Gd", "1a", 0.4848, 0, 0.5013], ["Gd", "1b", 0.4994, 0.5, 0.5746], ["Gd", "1b", 0.9855, 0.5, 0.0781], ["Al", "2c", 0.4931, 0.2511, 0.0383], ["Al", "2c", 0.9919, 0.2515, 0.5392], ["O", "1a", 0.5633, 0, 0.0547], ["O", "1a", 0.9211, 0, 0.5516], ["O", "1b", 0.422, 0.5, 0.0233], ["O", "2c", 0.2094, 0.2144, 0.2553], ["O", "2c", 0.2766, 0.2126, 0.7536], ["O", "2c", 0.7098, 0.2891, 0.3228], ["O", "2c", 0.7767, 0.2862, 0.823]], "relaxed_in": "r²SCAN", "starting_structure": "a calculated one from the Open Quantum Materials Database"}, "ground_state": {"method": "r²SCAN", "program": "our DFT code", "energy_above_hull_meV_per_atom": 75, "magnetic_order": "ferrimagnetic"}, "notes_on_the_results": {"notes": ["The remaining notes are on the crystal's structure and ground state.", "Its opposed Gd moments are equal, as in an antiferromagnet, and it counts as ferrimagnetic only because no symmetry relates their sites."]}, "run_times": {"this_property": ["Our DFT code, r²SCAN single point with Bader charges (19 atoms, 192 k-points, spin-polarised): 47 s on 16 vCPUs (AMD EPYC)."]}}